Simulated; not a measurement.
{"formula": "YTiPd6", "space_group": "P4/mmm", "property": "orbital make-up of the electronic states", "method": {"name": "r²SCAN, with Löwdin's projections of the states", "program": "our DFT code", "known_error": "In our tests on 61 crystals, our DFT code and VASP agreed within 0.05 eV on a centre and 1 point on a share nine times in ten, but another choice of orbitals often changes a share by 10 to 60% of itself, and typically moves a centre by 0.1 eV, or by 0.3 for an early metal's d and 0.7 for a metal's p."}, "notes": ["Our DFT code projects the states on free atoms' orbitals, made orthogonal by Löwdin's method, and our own script averages over energy, so counts and shares are approximate.", "A shell's centre is the mean energy of the middle 80% of its filled states, over all its element's atoms, and its marks are the means around their 10% and 90% points. Its count includes its share of the bonds, so a formally empty shell has one too.", "Energies are from the Fermi level, and states are counted down to −12 eV, or −17 for Y 4d and Ti 3d. A shell may have gaps between its marks, so its centre is a mean and needn't be a level. Weight in a distant band can pull a mark far out, and the centre too.", "Densities of states are of both spins, and are converged to about 5%, except beside narrow peaks and in dips. Those at the Fermi level are averaged over about 0.1 eV, so beside a steep edge they take in its tail.", "The rest of the states lies in shells that aren't named, such as most elements' outer s, or in no orbital, as between the atoms. Most metals' empty p shells aren't projected on, so their neighbours' counts and shares take in part of that weight.", "The d shell of Y is wide enough to take in part of the neighbours' states, so its weight in the filled states and at the Fermi level can be too high."], "structure": {"cell": {"a": 3.999, "c": 7.973}, "sites": [["Y", "1a", 0, 0, 0], ["Ti", "1b", 0, 0, 0.5], ["Pd", "1c", 0.5, 0.5, 0], ["Pd", "1d", 0.5, 0.5, 0.5], ["Pd", "4i", 0, 0.5, 0.2673]], "relaxed_in": "r²SCAN", "starting_structure": "a calculated one from the Alexandria database"}, "values": {"filled_shells": {"Y 4d": {"electrons_per_atom": 2.0, "centre_eV": -2.82, "lower_mark_eV": -4.7, "upper_mark_eV": -0.5}, "Ti 3d": {"electrons_per_atom": 2.6, "centre_eV": -2.5, "lower_mark_eV": -4.7, "upper_mark_eV": -0.3}, "Pd 4d": {"electrons_per_atom": 9.3, "centre_eV": -2.9, "lower_mark_eV": -4.6, "upper_mark_eV": -1.1}}, "states_at_the_fermi_level_per_eV_per_atom": 0.25, "mean_states_per_eV_per_atom_in_ranges_from_the_fermi_level": {"−1.5 to 0 eV": 0.94, "−0.3 to 0 eV": 0.55, "0 to 0.3 eV": 0.17, "0 to 1.5 eV": 0.65}, "shares_at_the_fermi_level_percent": {"Ti 3d": 30, "Pd 4d": 23, "Y 4d": 11, "the rest": 36}, "states_at_the_fermi_level_per_eV_per_atom_of_its_element": {"Y 4d": 0.22, "Ti 3d": 0.59, "Pd 4d": 0.074}}, "ground_state": {"method": "r²SCAN", "program": "our DFT code", "energy_above_hull_meV_per_atom": 0, "magnetic_order": "none"}, "notes_on_the_results": {"notes": ["Within 1.5 eV of the Fermi level the density of states, per eV and atom and averaged over about 0.1 eV, is highest (1.86) at +1.35 eV. Within 1.5 eV of the Fermi level it is lowest (0.088) at +0.60 eV."]}, "run_times": {"this_property": ["Our DFT code, r²SCAN single point with density of states (8 atoms, 405 k-points, 2,601-point k-mesh for the density of states): 15 s on 16 vCPUs (Intel Xeon)."]}}